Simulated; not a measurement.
{"formula": "Ba2SeS", "space_group": "R-3m", "property": "surface energy and band edges", "of": {"face": "(2 1 -3 4)", "termination": "Ba2SeS, with Ba2SeS at 1.45 Å beneath it as cut"}, "method": {"name": "r²SCAN+rVV10 on a slab, with HSE06 for the band edges that are marked so", "program": "dft", "known_error": "In our tests on ten faces, ionisation energies were on average 0.4 eV off in HSE06 and 0.8 in r²SCAN, and up to 1.1 and 1.7 too low (MgO), and seven faces' affinities 0.3 and 0.4 eV off on average, and up to 0.9 and 1.2; the surface energy is untested."}, "notes": ["The band edges are the crystal's own, and leave out the face's states in the gap.", "The cut breaks 6.4 Ba–S (3.21 Å) and 6.4 Ba–Se (3.29 Å) bonds per nm², for the two new faces together.", "The slab is bare and stoichiometric. A learned potential (PET-OMat) chose its cut and starting positions, from which r²SCAN+rVV10 relaxed it, with its middle held. A reconstruction may have been missed.", "The remaining notes are on the crystal's structure and ground state.", "The gap in r²SCAN+rVV10 is typically 20 to 30% too narrow, by our tests."], "values": {"surface_energy_J_per_m2": 0.66, "ionisation_energy_eV": 4.62, "electron_affinity_eV": 2.26, "ionisation_energy_hse06_eV": 4.92, "electron_affinity_hse06_eV": 2.02, "gap_at_face_eV": 2.13, "filled_surface_states_above_valence_top_eV": 0.22, "tensile_surface_stress_averaged_over_directions_N_per_m": 0.4, "outer_atoms_move_out_from_slab_middle_A": {"Ba": -0.11, "Se": 0.0, "S": -0.16}}, "structure": {"cell": {"a": 4.595, "c": 22.526}, "sites": [["Ba", "6c", 0, 0, 0.2473], ["Se", "3a", 0, 0, 0], ["S", "3b", 0, 0, 0.5]], "relaxed_in": "r²SCAN+rVV10", "starting_structure": "a calculated one from the Alexandria database", "slab": {"atoms": 48, "thickness_A": 17.4, "surface_cell": {"a": 7.96, "b": 12.16, "gamma": 77.4}}}, "ground_state": {"method": "r²SCAN+rVV10", "program": "dft", "energy_above_hull_meV_per_atom": 4, "magnetic_order": "none"}, "run_times": {"this_property": ["The learned potential PET-OMat, first guess at the structure, which DFT may not use (4 atoms): 7 s on 4 vCPUs (AMD EPYC).", "The learned potential PET-OMat, screening and relaxations of candidate slabs, 3 runs (at most 128 atoms): from 32 s (1 face) to 1.7 min (13 faces) on 16 vCPUs (AMD EPYC), summing to 3.1 min.", "r²SCAN+rVV10 relaxation in a fixed cell, 6 runs (cell with vacuum): from 10 s (20 atoms, 8 k-points, 4 steps) to 47 s (48 atoms, 4 k-points, 5 steps) on 16 vCPUs (AMD EPYC), summing to 3.1 min.", "r²SCAN+rVV10 single point, 7 runs (cell with vacuum): from 11 s (28 atoms, 15 k-points) to 59 s (64 atoms, 6 k-points) on 16 vCPUs (AMD EPYC), summing to 2.6 min.", "r²SCAN+rVV10 single point, 5 runs: from 7 s (4 atoms, 102 k-points) to 23 s (32 atoms, 2 k-points, cell with vacuum) on 4 vCPUs (AMD EPYC), summing to 65 s.", "r²SCAN+rVV10 single point with band energies, 3 runs (cell with vacuum): from 26 s (28 atoms, 15 k-points, bands at 18 k-points) to 1.8 min (64 atoms, 6 k-points, bands at 14 k-points) on 16 vCPUs, summing to 3.5 min.", "r²SCAN+rVV10 single point with band energies, 2 runs (4 atoms, bands at 1 k-point): 4 s (64 k-points) and 4 s (49 k-points) on 4 vCPUs (AMD EPYC).", "HSE06 single point, 4 runs: from 6 s (4 atoms, 64 k-points) to 66 s (48 atoms, 2 k-points, cell with vacuum) on 16 vCPUs, summing to 2.3 min.", "Together these used 4.0 vCPU-hours.", "These runs were for 3 cuts of its faces together."]}}